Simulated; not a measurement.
{"formula": "Ca2ZnSbAs", "space_group": "P2_1/m", "property": "lattice thermal conductivity", "of": {"temperature_K": 600}, "method": {"name": "the phonons' Boltzmann equation with three-phonon, four-phonon and isotope scattering, and wave-like tunnelling between branches, on forces from r²SCAN+rVV10", "program": "The DFT code, phono3py 4.13 and FourPhonon 1.3, with our own scripts for the force constants", "known_error": "In our tests near 300 K, some in PBEsol, crystals that were too anharmonic for this method or had imaginary modes came out at 0.3 to 4 times the measured value."}, "notes": ["The crystal is taken as perfectly ordered, and any mixing of its elements on one kind of site, as in a solid solution, would usually lower the conductivity, and greatly if their masses differ widely.", "An element's sites are numbered in the order in which the structure lists them.", "Wavevectors q are in the reciprocal axes of the conventional cell.", "The values leave out spin–orbit coupling.", "The remaining notes are on the crystal's structure and ground state.", "Without spin–orbit coupling, a narrow gap in r²SCAN+rVV10 of a compound of Sb, Te, Hg or Tl can be too wide as well as too narrow."], "caution": "Some of these results are doubtful; see the notes after them.", "values": {"conductivity_W_per_m_K": null}, "structure": {"cell": {"a": 7.446, "b": 4.3, "c": 8.848, "beta": 106.04}, "sites": [["Ca", "2e", 0.1772, 0.25, 0.3967], ["Ca", "2e", 0.2219, 0.25, 0.9696], ["Zn", "2e", 0.504, 0.25, 0.7301], ["Sb", "2e", 0.706, 0.25, 0.3043], ["As", "2e", 0.8295, 0.25, 0.8222]], "relaxed_in": "r²SCAN+rVV10", "starting_structure": "a calculated one from the Alexandria database"}, "ground_state": {"method": "r²SCAN+rVV10", "program": "dft", "energy_above_hull_meV_per_atom": 68, "magnetic_order": "none"}, "notes_on_the_results": {"notes": ["The conductivity isn't settled, since in displacements as large as thermal motion's at 600 K the cubic forces are 30.3% of the harmonic ones, and we trust force constants of the lattice at rest only up to 30%. Its phonons' widths are on average 5.0% of their frequencies. The fitted force constants give no imaginary phonon.", "The solution itself came to 1.08 W/(m K), as a mean over directions. That and the figures below may be far off, and count as no values. In our tests, crystals that were too anharmonic mostly came out at 0.4 to 0.9 times their measured conductivities, but CuI at 4 times. The force constants were fitted to the forces in 142 randomly displaced supercells, with Born charges found by perturbation theory with r²SCAN.", "By direction, the solution came to 0.90 W/(m K) along a, 1.67 along b and 0.66 along c.", "The heat capacity is 1.50 MJ/(m³ K). In displacements as large as classical thermal motion's, the cubic forces are 30% of the harmonic ones. The strongest bonds set that figure, which says little of a loosely held atom. Over all the modes, most of which carry little heat, the phonons' widths are on average 5.0% of their frequencies. Four-phonon collisions make 16% of the scattering of those that carry the heat.", "Half of the heat is carried by phonons below 38 cm⁻¹, and nine tenths below 105, in a spectrum that reaches 289 and whose widest gap runs from 238 to 267. Half is carried by free paths of over 9.7 nm, in modes that hold 1.1% of the heat capacity. Half is carried by phonons that are faster than 2.1 km/s, and half by those that live longer than 4.7 ps. These medians follow whichever modes still carry the heat, so more scattering can raise them. Those figures are of the mean over directions. In the worst one, half of the heat is carried by modes that hold 0.49% of the heat capacity, and the carriers' velocities have a median component that way of 1.4 km/s, and their lifetimes a median of 4.5 ps. In the best, those are 0.88%, 1.8 km/s and 3.9 ps.", "By frequency, in steps of 20 cm⁻¹ from zero, the shares of the heat are 21, 33, 20, 9, 6, 3, 2 and 0%, with 5% above 160. By branch, counted from the lowest at each wavevector, the first 6 carry 24, 24, 21, 4, 6 and 3%, and the other 24 together 19%.", "These are the 8 modes with the largest shares of the heat on this mesh of 945 wavevectors, each with its number of equivalent wavevectors, its frequency, speed and lifetime, and their joint share: branch 3 at q = (0, 1/15, 0), ×2, 26 cm⁻¹, 4.9 km/s, 25 ps, 4.1%; branch 3 at q = (1/9, 1/15, 0), ×4, 33 cm⁻¹, 4.5 km/s, 18 ps, 3.9%; branch 2 at q = (1/9, 0, 0), ×2, 13 cm⁻¹, 2.5 km/s, 77 ps, 3.1%; branch 2 at q = (0, 1/15, 0), ×2, 14 cm⁻¹, 2.6 km/s, 38 ps, 1.7%; branch 3 at q = (1/9, 0, 0), ×2, 20 cm⁻¹, 3.8 km/s, 17 ps, 1.5%; branch 2 at q = (0, 1/15, 1/7), ×4, 18 cm⁻¹, 2.2 km/s, 25 ps, 1.4%; branch 3 at q = (0, 1/15, 1/7), ×4, 32 cm⁻¹, 4.2 km/s, 6.9 ps, 1.4%; branch 3 at q = (1/9, 1/15, −1/7), ×4, 34 cm⁻¹, 4.2 km/s, 6.7 ps, 1.4%. The modes nearest Γ also stand for the longer waves that the mesh misses, so their shares, and those of the lowest frequencies, depend on the mesh. The four-phonon rates are sampled at random, so the lifetime and share of a mode that is scattered mostly that way can be far off.", "It would be 17% higher without four-phonon scattering, the same with one isotope of each element, and 1% lower by relaxation times, which treat every collision as resisting the flow. Tunnelling between modes gives 17% of it, or 0.18 W/(m K), which is left out of the shares of the heat above. Our own correction for the longest sound waves, which phono3py's mesh samples poorly, gives 10% of the conductivity. In grains of 100 nm, whose walls scatter every phonon, it is 0.91 W/(m K), or 84% as much. That includes 0.18 W/(m K) of tunnelling, which was calculated again with the walls' scattering added to the modes' widths. Of the heat in those grains, tunnelling aside, half is carried below 45 cm⁻¹ and nine tenths below 117, and the lowest three branches carry 62%. With tunnelling, the conductivity within such a grain is 0.73 W/(m K) along a, 1.40 along b and 0.58 along c. Tunnelling isn't calculated again for the mean values without four-phonon scattering and with one isotope of each element, but is held at 0.18 W/(m K).", "By the fitted force constants, the lowest optical mode at Γ is 43 cm⁻¹, with 46% of its kinetic energy on Sb, 28% on As and 19% on Ca (11% on Ca2); and the lowest mode of the waves that double the cell, at q = (1/2, 0, 0), is 13 cm⁻¹, moving the atoms mostly along c, with 46% of its kinetic energy on Sb, 25% on As and 23% on Ca (12% on Ca1 and 11% on Ca2). Under 40 cm⁻¹ the fit can be off by tens of cm⁻¹, and can hide a weak instability. A mode can be low because its atoms are heavy, so these shares needn't show which atom is held most loosely.", "At 600 K its phonons are strongly damped. Heat then also shifts their frequencies, which is left out, and can change the value by a third or more.", "A separate calculation of its harmonic spectrum, by frozen waves, found no imaginary mode at its own wavevectors."]}, "run_times": {"this_property": ["Drawing of randomly displaced supercells: 2 s on 4 vCPUs (Intel Xeon).", "r²SCAN+rVV10 single point, 146 runs: from 5 s (30 atoms, 8 k-points) to 53 s (50 atoms, 6 k-points) on 16 vCPUs, summing to 35 min.", "r²SCAN DFPT permittivity and Born charges with their ground state (10 atoms, 96 k-points, 546-point k-mesh for the density and further k-points of its own for the field's response): 3.6 min on 16 vCPUs (AMD EPYC).", "phono3py and FourPhonon, phonon Boltzmann transport with three-phonon scattering and randomly sampled four-phonon processes, after a fit of force constants to given forces (10 atoms, 945 three-phonon q-points): 5.2 min on 16 vCPUs (Intel Xeon).", "Together these used 12 vCPU-hours."]}}